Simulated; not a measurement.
{"formula": "MnTi4Te8", "space_group": "C2/m", "property": "relaxed structure and formation energy", "method": {"name": "r²SCAN+rVV10", "program": "dft"}, "notes": ["A learned potential took the relaxation's first steps, and DFT finished it. No distortion of lower symmetry was looked for, except any that an order of spins or orbitals brings, so the crystal may be unstable against one.", "The values with spin–orbit coupling rest on a further run, with no atom moved and the spins started along c. All the others leave it out.", "The hull is built from a list of measured and predicted phases of these elements, in the same method. Most of those were relaxed by a learned potential and then loosely by DFT, which in a few left the potential's cell as it was.", "In our tests the cohesive energies of 22 transition metals missed by 0.4 eV per atom on average, and a compound carries its elements' errors in proportion.", "The states at the Fermi level are averaged over about 0.1 eV.", "A label such as Ti1 counts that element's sites, in the structure's order.", "The formation energy is relative to antiferromagnetic δ-Mn (lower in r²SCAN+rVV10 than its usual form), ω-Ti (lower in r²SCAN+rVV10 than its usual form) and trigonal Te.", "Our list of phases has no other structure of this formula, so none was compared.", "r²SCAN+rVV10 can give a metal moments that are too large, or that the real one lacks, and can choose the wrong order."], "structure": {"cell": {"a": 13.088, "b": 7.751, "c": 9.302, "beta": 134.12}, "sites": [["Mn", "2a", 0, 0, 0], ["Ti", "4h", 0, 0.2698, 0.5], ["Ti", "4i", 0.2527, 0, 0.0111], ["Te", "4i", 0.0398, 0, 0.3381], ["Te", "4i", 0.4536, 0, 0.6712], ["Te", "8j", 0.2084, 0.2557, 0.1719]], "relaxed_in": "r²SCAN+rVV10", "before_relaxation": {"source": "a guess, made by putting other elements into another crystal's structure, and relaxing or resizing it with learned potentials", "space_group": "C2/m", "cell": {"a": 13.283, "b": 7.807, "c": 9.42, "beta": 134.32}, "sites": [["Mn", "2a", 0, 0, 0], ["Ti", "4h", 0, 0.2665, 0.5], ["Ti", "4i", 0.2558, 0, 0.0117], ["Te", "4i", 0.0363, 0, 0.3351], ["Te", "4i", 0.4546, 0, 0.6688], ["Te", "8j", 0.2101, 0.2544, 0.1709]]}}, "values": {"formation_energy_eV_per_atom": -0.808, "energy_above_hull_meV_per_atom": 3, "cohesive_energy_eV_per_atom": 4.13, "band_gap_eV": 0.0, "states_at_fermi_level_per_eV_per_atom": 0.45, "unenhanced_sommerfeld_coefficient_mJ_per_K2_per_mol_of_atoms": 1.05, "density_g_per_cm3": 6.21, "volume_Å3_per_atom": 26.05, "magnetic_order": "ferrimagnetic", "kind_of_order_is_decided_in_this_method": true, "net_moment_μB_per_formula_unit": 2.83, "formation_energy_with_spin_orbit_eV_per_atom": -0.803, "band_gap_with_spin_orbit_eV": 0.0, "states_at_fermi_level_with_spin_orbit_per_eV_per_atom": 0.48, "dimensions_of_bonding": 3, "is_polar": false, "nearest_neighbours_Å": {"Ti–Te": 2.73, "Mn–Te": 2.8}, "neighbours": {"Mn": "6 Te (4 at 2.80 and 2 at 2.81 Å) and 2 Ti at 3.24 Å [MnTe₆ octahedron]", "Ti1": "6 Te (2 at 2.73, 2 at 2.78 and 2 at 2.83 Å) [TiTe₆ octahedron, angles 85 to 98°]", "Ti2": "6 Te at 2.77 to 2.82 Å and 1 Mn at 3.24 Å [TiTe₆ octahedron, angles 84 to 95°]", "Te1": "1 Mn at 2.81 Å and 3 Ti (1 at 2.81 and 2 at 2.83 Å)", "Te2": "3 Ti (2 at 2.73 and 1 at 2.77 Å)", "Te3": "3 Ti (2 at 2.78 and 1 at 2.82 Å) and 1 Mn at 2.80 Å"}, "shortest_distances_of_other_pairs_Å": {"Ti–Ti": 3.57}, "lowest_mixture_of_other_formulas": [{"formula": "MnTi2Te4", "space_group": "C2/m", "share_of_atoms": 0.538, "formation_energy_eV_per_atom": -0.793, "structure_is_by_analogy": true}, {"formula": "TiTe2", "space_group": "P-3m1", "share_of_atoms": 0.462, "formation_energy_eV_per_atom": -0.83, "structure_is_from": "the Materials Project"}], "energy_above_that_mixture_meV_per_atom": 3}, "notes_on_the_results": {"notes": ["Through its 6 Te, Mn shares faces with 2 Ti, and corners with 12 Ti. Through its 6 Te, Ti1 shares edges with 6 Ti, and corners with 4 Mn. Through its 6 Te, Ti2 shares a face with 1 Mn, edges with 6 Ti, and corners with 2 Mn.", "The relaxed crystal is itself among the listed phases, one built by analogy with a form of FeTi₄S₈."], "on_the_method": {"known_error": "On compounds with a large volume per atom in our tests, it missed measured formation enthalpies by 0.06 eV per atom and volumes by 1.7% on average. Its competing phases and elements may have used any of our builds. Put on one zero, their energies agreed within 0.13 meV per atom in nine of ten, but about one magnetic run in fifty ended in another state."}}, "run_times": {"relaxation_and_ground_state": ["The learned potential PET-OMat, first guess at the structure, which DFT may not use (13 atoms): 11 s on 4 vCPUs (AMD EPYC).", "r²SCAN+rVV10 single point (13 atoms, 3×3×3 k-mesh, spin-polarised): 24 s on 4 vCPUs (AMD EPYC).", "r²SCAN+rVV10 single point, 13 runs (spin-polarised): from 11 s (13 atoms, 5×5×5 k-mesh, light settings) to 1.9 min (52 atoms, 64 k-points) on 16 vCPUs (AMD EPYC), summing to 7.7 min.", "r²SCAN+rVV10 relaxation, 3 runs (spin-polarised): from 40 s (13 atoms, 5×5×5 k-mesh, 6 steps) to 2.2 min (52 atoms, 32 k-points, 6 steps) on 16 vCPUs (AMD EPYC), summing to 4.0 min.", "r²SCAN+rVV10 single point (13 atoms, 5×5×5 k-mesh, spin-polarised, light settings): 4.8 min on 16 vCPUs (AMD EPYC).", "r²SCAN+rVV10 single point with band energies (13 atoms, 256 k-points, bands at 213 k-points, spin-polarised): 52 s on 16 vCPUs (AMD EPYC).", "r²SCAN+rVV10 single point with density of states (13 atoms, 4×4×4 k-mesh, 8×8×8 k-mesh for the density of states, spin-polarised): 25 s on 16 vCPUs (AMD EPYC).", "r²SCAN+rVV10+SOC single point with density of states (13 atoms, 4×4×4 k-mesh, 8×8×8 k-mesh for the density of states): 2.7 min on 16 vCPUs (AMD EPYC).", "Together these used 5.5 vCPU-hours."]}}